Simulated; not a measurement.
{"formula": "CuCoO2", "space_group": "R-3m", "property": "lattice thermal conductivity", "of": {"temperature_K": 600}, "method": {"name": "the phonons' Boltzmann equation with three-phonon, four-phonon and isotope scattering, and wave-like tunnelling between branches, on forces from r²SCAN+U", "program": "The DFT code, phono3py 4.13 and FourPhonon 1.3, with our own scripts for the force constants", "known_error": "In our test of r²SCAN near 300 K on 7 crystals with such strongly damped phonons, it was typically a factor of 1.4 from the measured value, and mostly too low."}, "notes": ["The conductivity is a mean over directions, for the perfect lattice as it is at 0 K, whether or not that survives to this temperature.", "The force constants were fitted to the forces in 108 randomly displaced supercells, with Born charges found by perturbation theory with r²SCAN+U.", "The strongest bonds set the cubic forces' share, which says little of a loosely held atom.", "The carriers' medians are weighted by the heat that each mode carries, and that of the free path needn't be the product of the other two. These medians follow whichever modes still carry the heat, so more scattering can raise them.", "Branches are counted from the lowest at each wavevector.", "The phonons' mesh has 3,969 wavevectors, and a listed mode's share of the heat is that of all its equivalent wavevectors together. The modes nearest Γ also stand for the longer waves that the mesh misses, so their shares, and those of the lowest frequencies, depend on the mesh. The four-phonon rates are sampled at random, so the lifetime and share of a mode that is scattered mostly that way can be far off.", "The grains' walls are taken to scatter every phonon. The values by axis within one grain include tunnelling.", "The crystal is taken as perfectly ordered, and any mixing of its elements on one kind of site, as in a solid solution, would usually lower the conductivity, and greatly if their masses differ widely.", "Wavevectors q are in the reciprocal axes of the conventional cell.", "The remaining notes are on the crystal's structure and ground state.", "r²SCAN+U puts Cu's and Ag's filled d levels too high, so such a compound's gap is typically 0.8 to 1.5 eV too narrow, and can close."], "caution": "Some of these results are doubtful; see the notes after them.", "values": {"conductivity_W_per_m_K": 47, "conductivity_by_axis_W_per_m_K": {"a": 47, "b": 47, "c": 47}, "isotopically_pure_conductivity_W_per_m_K": 48, "conductivity_in_100_nm_grains_W_per_m_K": 27, "conductivity_by_axis_within_one_100_nm_grain_W_per_m_K": {"a": 28, "b": 28, "c": 26}, "frequency_below_which_heat_is_carried_in_100_nm_grains_cm-1": {"50%": 201, "90%": 340}, "percent_of_heat_by_the_lowest_three_branches_in_100_nm_grains": 45, "lattice_thermal_diffusivity_mm2_per_s": 12, "isochoric_heat_capacity_MJ_per_m3_K": 3.82, "heat_carriers": {"median_free_path_nm": 47, "median_speed_km_per_s": 4.2, "median_lifetime_ps": 9.7, "percent_of_heat_capacity_that_carries_half_the_heat": 2.7}, "frequency_below_which_heat_is_carried_cm-1": {"50%": 155, "90%": 306}, "percent_of_heat_by_frequency_cm-1": {"0 to 50": 20, "50 to 100": 19, "100 to 150": 9, "150 to 200": 18, "200 to 250": 14, "250 to 300": 9, "300 to 350": 5, "350 to 400": 3, "over 400": 3}, "percent_of_heat_by_branch": {"1": 18, "2": 14, "3": 30, "4": 16, "5": 15, "6": 5, "7 to 12": 2}, "modes_that_carry_the_most_heat": [{"branch": 1, "at": "q = (1/21, 0, 0)", "equivalent_wavevectors": 6, "frequency_cm-1": 16, "speed_km_per_s": 2.6, "lifetime_ps": 780, "percent_of_heat": 3.2}, {"branch": 3, "at": "q = (1/21, 0, 0)", "equivalent_wavevectors": 6, "frequency_cm-1": 43, "speed_km_per_s": 6.3, "lifetime_ps": 110, "percent_of_heat": 2.6}, {"branch": 2, "at": "q = (1/21, 0, 0)", "equivalent_wavevectors": 6, "frequency_cm-1": 26, "speed_km_per_s": 4.0, "lifetime_ps": 190, "percent_of_heat": 1.8}, {"branch": 3, "at": "q = (1/21, 0, 1/3)", "equivalent_wavevectors": 6, "frequency_cm-1": 68, "speed_km_per_s": 8.4, "lifetime_ps": 37, "percent_of_heat": 1.4}, {"branch": 2, "at": "q = (1/21, 0, 1/3)", "equivalent_wavevectors": 6, "frequency_cm-1": 40, "speed_km_per_s": 4.7, "lifetime_ps": 120, "percent_of_heat": 1.4}, {"branch": 1, "at": "q = (0, 0, 1/3)", "equivalent_wavevectors": 2, "frequency_cm-1": 16, "speed_km_per_s": 2.5, "lifetime_ps": 950, "percent_of_heat": 1.4}, {"branch": 2, "at": "q = (0, 0, 1/3)", "equivalent_wavevectors": 2, "frequency_cm-1": 16, "speed_km_per_s": 2.5, "lifetime_ps": 950, "percent_of_heat": 1.4}, {"branch": 2, "at": "q = (0, 1/21, 1/3)", "equivalent_wavevectors": 6, "frequency_cm-1": 41, "speed_km_per_s": 4.6, "lifetime_ps": 110, "percent_of_heat": 1.3}], "heat_capacity_weighted_anharmonic_linewidth_percent_of_frequency": 4.5, "that_linewidth_without_four_phonon_scattering_percent": 0.5, "cubic_forces_at_classical_thermal_displacements_percent_of_harmonic": 18, "four_phonon_percent_of_heat_carrying_phonons_scattering": 17, "tunnelling_percent_of_conductivity": 0}, "structure": {"cell": {"a": 2.837, "c": 16.887}, "sites": [["Cu", "3a", 0, 0, 0], ["Co", "3b", 0, 0, 0.5], ["O", "6c", 0, 0, 0.1088]], "relaxed_in": "r²SCAN+U (U = 2.3 eV on Co)", "starting_structure": "a guess, made by putting other elements into another crystal's structure, and relaxing or resizing it with learned potentials"}, "ground_state": {"method": "r²SCAN+U", "program": "dft", "energy_above_hull_meV_per_atom": 0, "magnetic_order": "none"}, "notes_on_the_results": {"notes": ["The conductivity would be 35% higher without four-phonon scattering, and 3% lower in the relaxation-time approximation.", "Our own correction for the longest sound waves, which phono3py's mesh samples poorly, gives 8% of the conductivity.", "By the fitted force constants, the lowest optical mode at Γ is 144 cm⁻¹, moving the atoms mostly perpendicular to c, with 59% of its kinetic energy on Cu, 31% on Co and 10% on O; and the lowest mode of the waves that double the cell, at q = (0, 0, 3/2), is 61 cm⁻¹, moving the atoms mostly perpendicular to c, with 67% of its kinetic energy on Co and 33% on O. A mode can be low because its atoms are heavy, so these shares needn't show which atom is held most loosely.", "At 600 K its phonons are strongly damped. Heat then also shifts their frequencies, which is left out, and can change the value by a third or more.", "A separate calculation of its harmonic spectrum, by frozen waves, found no imaginary mode at its own wavevectors.", "The remaining notes are on the crystal's structure and ground state.", "The crystal's relaxation began in space group C2/m with 4 atoms in the primitive cell, and ended within 0.03 Å of the higher symmetry of space group R-3m.", "One compound that might be among its lowest competing phases, Cu₅Co₁₉O₃₂ (structure by analogy, space group R3m, with 56 atoms in its primitive cell), went uncalculated, so the energy above the hull may be too low."]}, "run_times": {"this_property": ["Drawing of randomly displaced supercells: 1 s on 4 vCPUs (AMD EPYC).", "r²SCAN+U single point, 108 runs: from 11 s (16 atoms, 3×3×3 k-mesh) to 46 s (32 atoms, 3×3×3 k-mesh) on 4 vCPUs (AMD EPYC), summing to 46 min.", "r²SCAN+U single point, 4 runs (32 atoms): from 19 s (48 k-points) to 26 s (60 k-points) on 16 vCPUs (AMD EPYC), summing to 92 s.", "r²SCAN+U DFPT permittivity and Born charges with their ground state (4 atoms, 400 k-points, further k-points of its own for the field's response): 17 s on 4 vCPUs (AMD EPYC).", "phono3py and FourPhonon, phonon Boltzmann transport with three-phonon scattering and randomly sampled four-phonon processes, after a fit of force constants to given forces (4 atoms, 3,969 three-phonon q-points): 4.6 min on 16 vCPUs (AMD EPYC).", "Together these used 4.7 vCPU-hours."]}}